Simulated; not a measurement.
{"formula": "AuScO2", "space_group": "R-3m", "property": "large polarons", "method": {"name": "r²SCAN, by Fröhlich's model and Feynman's solution of it, from the band masses, the Born charges and the vibrations at Γ", "program": "dft", "known_error": "In our tests on six simple semiconductors and halides, the electrons' coupling lay within 20% of the value that follows from measurements in five (listed by Devreese, arXiv:cond-mat/0004497) and was half of it in CuCl (whose measured phonon we took from memory), and holes, edges of d or f bands and compounds of Pb, Bi or Po weren't tested."}, "notes": ["Spin–orbit coupling is left out. Where an edge is made of the levels of Au, other than s levels, it can change that carrier's mass severalfold, and the other values change with the mass.", "Masses are in electron masses, at the polar phonons' energy from each band edge, and α is the Fröhlich coupling. The model leaves out short-range forces, which can trap a carrier whatever its α.", "Here k is in the reciprocal vectors of the cell that is given.", "The remaining notes are on the crystal's structure and ground state.", "In our tests on compounds of Rh, Ir, Pd, Pt or Au with oxygen or a halogen, the gap in r²SCAN was typically 30 to 50% narrower than HSE06's, which may itself be too wide.", "With spin–orbit coupling a gap in r²SCAN is usually too narrow, so it needn't be nearer the real one than the gap without."], "values": {"electron_frohlich_coupling": 1.05, "electron_polaron_binding_meV": 66, "electron_polaron_mass_m_e": 0.85, "hole_frohlich_coupling": 0.995, "hole_polaron_binding_meV": 65, "hole_polaron_mass_m_e": 0.65, "mean_longitudinal_polar_phonon_meV": 64}, "structure": {"cell": {"a": 3.236, "c": 18.255}, "sites": [["Au", "3a", 0, 0, 0], ["Sc", "3b", 0, 0, 0.5], ["O", "6c", 0, 0, 0.112]], "relaxed_in": "r²SCAN", "starting_structure": "a calculated one from the Open Quantum Materials Database"}, "ground_state": {"method": "r²SCAN", "program": "dft", "energy_above_hull_meV_per_atom": 18, "magnetic_order": "none"}, "notes_on_the_results": {"notes": ["ε∞ is 6.62 and ε₀ is 13.6, and 1/ε∞ − 1/ε₀, as a mean over directions, is 0.0775. The longitudinal polar modes that screen most lie between 52 and 83 meV.", "Electrons, at Γ: the conductivity mass is 0.67, and α uses ⟨√m⟩² = 0.82. Summed over the polar modes, α is 1.05, and with a mean phonon of 62 meV the length √(ħ/2mω) is 8.6 Å. The polaron is bound by 66.3 meV, and its mass is 0.85. With the band's anisotropy, the coupling adds to the polaron's mass, to first order, as α = 1.35 would in a round band. By direction and band, the masses run from about 0.28 to 1.7 or more, so one mass stands for them only roughly. Another valley at the zone-boundary point k = (0.5, 0, 0.5), 0.07 eV further from the gap, is left out.", "Holes, at the zone-boundary point k = (0.5, 0, 0.5): the conductivity mass is 0.49, and α uses ⟨√m⟩² = 0.75. Summed over the polar modes, α is 0.99, and with a mean phonon of 64 meV the length √(ħ/2mω) is 8.9 Å. The polaron is bound by 64.8 meV, and its mass is 0.65. With the band's anisotropy, the coupling adds to the polaron's mass, to first order, as α = 1.62 would in a round band. By direction and band, the masses run from about 0.16 to 3.8 or more, so one mass stands for them only roughly.", "Each band within 0.12 eV of an edge is calculated out to 0.4 Å⁻¹ from it, and interpolated smoothly between the calculated directions. The conductivity mass is from the carriers' mean squared speed in those bands, by Boltzmann's weights. Their kT is set to two fifths of the phonons' energy, so that a parabolic band's current would be carried at that energy.", "For the coupling and the range of masses, a band is taken as a parabola in each direction, which understates α and the polaron's mass where it flattens further out. Where it doesn't reach the phonons' energy, the parabola is fitted where it comes nearest to that, and is rough. In the coupling, a split-off band counts by its Boltzmann factor at 300 K, or is left out if it's over 0.04 eV away and flat in some direction. A polaron's mass is the conductivity mass times the factor that Feynman's whole solution gives for the ellipsoid that best fits its band."]}, "run_times": {"this_property": ["r²SCAN DFPT Γ-point phonons, permittivity and Born charges with their ground state (4 atoms, 338 k-points, further k-points of its own for the field's response): 30 s on 4 vCPUs (AMD EPYC).", "r²SCAN single point with band energies, 8 runs (4 atoms, 196 k-points): from 4 s to 6 s (both of those: bands at 12 k-points) on 4 vCPUs, summing to 40 s.", "r²SCAN single point with band energies, 2 runs (4 atoms, 196 k-points, bands at 12 k-points): 10 to 12 s each on 4 vCPUs (Intel Xeon).", "Together these used 6.1 vCPU-minutes."]}}